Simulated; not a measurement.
{"material": "amorphous CaO on monolayer WSe₂", "family": "amorphous insulators on monolayer channels", "design": {"channel": "WSe2", "host": "Ca", "guest": null, "share": 0.5, "nitrogen": 0}, "what": "one periodic stack of partly crystallised CaO and monolayer WSe₂, with two interfaces", "formula": "Ca66W12H8O70Se24", "method": "A stack is periodic, with one perfect trigonal prismatic sheet of 12 formula units between the two faces of a film of the insulator. The film was melted and quenched alone by the learned potential PET-MAD, with every mass set to 25 u, and four hydrogens on each face, which extra anions balance (two H₂O in an oxide). Restraints kept it within 21 Å, the anions apart, and each hydrogen on an anion near its face. That potential, with D3's dispersion, laid the sheet on the film and set the stack's height. Then r²SCAN+rVV10 relaxed its atoms for up to about eight steps at Γ, and r²SCAN at one other k-point lined up the sheet and the film's middle by the potentials at their atoms. The insulator's edges are medians over 6 cells of the glass alone, which PET-MAD quenched and r²SCAN relaxed. They are from PBE0 with 1/ε∞ of exact exchange, in one snapshot of PET-MAD's zero-point and 300 K vibrations. The sheet is cut from the 2H crystal, as r²SCAN+rVV10 relaxes that. Its edges are the free sheet's in HSE06, each moved as spin–orbit coupling moves r²SCAN's. The code is our DFT code, but for the crystal, the spin–orbit shifts and the glass's ε∞, which are VASP's.", "check_against_measurements": {"summary": "This method failed its check, against 20 barriers for holes by photoemission on MoS₂ and WS₂ of one or more layers. A change of insulator was 1.31 eV off (root mean square), where 0.5 was allowed and predicting no change gives 1.28. The values were 1.0 eV off, and the worst, one each of TiO₂ and ZnO, 2.5 eV. Three changes of channel on silica were 0.95 eV off, against 0.57. Six conduction edges by internal photoemission were from 0.4 eV too low to 1.4 eV too high. These figures are from before hydrogen was tethered to the anions in the melt. The channel's gap, which the barrier for electrons subtracts, is unchecked, as are the density, the permittivity and the bonds.", "properties": {}}, "caveats": ["The barriers rest on the dipoles of the film's faces, which the potential and the assumed amount of hydrogen set, and the standard errors leave that out. The potential feels no long-range field, and nothing keeps a film unpolarised. So a stack's barriers are for the film's middle, between faces whose own can differ by 2 eV. An insulator that is grown on a sheet may meet it quite differently, and its screening of the sheet's gap isn't included.", "A stack has a gap if r²SCAN gives it over 0.3 eV at its one k-point. The others are averaged in, and the mean is unsound if they are the majority.", "By our own rule, a cell is partly crystallised if its cations' strongest Bragg peak is over half a perfect crystal's. Glassy ones have 0.15 to 0.4 of it, and some lie between.", "The hybrid's gaps of these glasses can miss those of real films by about 2 eV either way. Silica's is 9.9 eV against a measured 8.9 (Afanas'ev and Stesmans, 2000).", "The quick quench leaves defects in some films, such as molecules of water, or silicon with under four anions."], "caution": "Some of these results are doubtful; see the notes after them.", "this_stack": {"electron_barrier_ev": 2.139, "hole_barrier_ev": 0.866, "r2scan_gap_at_one_k_point_ev": 1.197}, "mean_of_all_stacks": {"electron_barrier_ev": 2.471, "hole_barrier_ev": 0.534, "percent_with_a_gap": 81.25}, "partly_crystallised": true, "strongest_bragg_peak_of_the_cations": 0.823, "closest_pair_across_without_hydrogen": {"atoms": "Se–O", "angstrom": 2.91}, "hydrogens_on_no_anion": 0, "oxygens_with_two_or_more_hydrogens": 0, "quench_ps": 15.3, "structure_from_learned_potential": {"lattice_angstrom": [[11.424, 0.0, 0.0], [-5.712, 9.894, 0.0], [0.0, 0.0, 26.896]], "sites_fractional": [["W", 0.1912, 0.6549, 0.0431], ["Se", 0.8566, 0.3211, 0.9829], ["Se", 0.8557, 0.3214, 0.1067], ["W", 0.3589, 0.9879, 0.0426], ["Se", 0.0214, 0.6523, 0.9822], ["Se", 0.0254, 0.6555, 0.1042], ["W", 0.1887, 0.155, 0.0437], ["Se", 0.8553, 0.8224, 0.9818], ["Se", 0.8569, 0.8229, 0.1047], ["W", 0.3561, 0.4883, 0.0439], ["Se", 0.0228, 0.1563, 0.9825], ["Se", 0.023, 0.154, 0.1065], ["W", 0.5229, 0.8215, 0.0433], ["Se", 0.1879, 0.486, 0.9825], ["Se", 0.1909, 0.4896, 0.1059], ["W", 0.5248, 0.3211, 0.0444], ["Se", 0.1896, 0.9885, 0.9814], ["Se", 0.1908, 0.9864, 0.1026], ["W", 0.6896, 0.6549, 0.0438], ["Se", 0.358, 0.3203, 0.9835], ["Se", 0.3564, 0.3215, 0.1053], ["W", 0.8564, 0.9896, 0.0439], ["Se", 0.5229, 0.6535, 0.982], ["Se", 0.5227, 0.6552, 0.1055], ["W", 0.6897, 0.1546, 0.0445], ["Se", 0.357, 0.8207, 0.981], ["Se", 0.3566, 0.8216, 0.1053], ["W", 0.8558, 0.4873, 0.0444], ["Se", 0.5258, 0.1565, 0.9819], ["Se", 0.5219, 0.1529, 0.1059], ["W", 0.0215, 0.8201, 0.0428], ["Se", 0.6899, 0.4877, 0.9826], ["Se", 0.6902, 0.4894, 0.1063], ["W", 0.0229, 0.3215, 0.0449], ["Se", 0.6905, 0.9893, 0.982], ["Se", 0.6885, 0.9868, 0.106], ["O", 0.0932, 0.4641, 0.4354], ["Ca", 0.5831, 0.1934, 0.6866], ["Ca", 0.8359, 0.11, 0.5162], ["O", 0.101, 0.6966, 0.6856], ["Ca", 0.3446, 0.5342, 0.6034], ["Ca", 0.3004, 0.2386, 0.6919], ["Ca", 0.3267, 0.2154, 0.8651], ["Ca", 0.5827, 0.1955, 0.514], ["Ca", 0.5878, 0.6327, 0.5176], ["O", 0.3504, 0.0393, 0.8589], ["Ca", 0.0939, 0.661, 0.4341], ["O", 0.0897, 0.4601, 0.2618], ["O", 0.0612, 0.6905, 0.8608], ["Ca", 0.3249, 0.081, 0.4278], ["Ca", 0.8388, 0.5495, 0.5167], ["O", 0.0796, 0.1996, 0.516], ["Ca", 0.5917, 0.6645, 0.3488], ["O", 0.8343, 0.5461, 0.4327], ["O", 0.593, 0.9893, 0.514], ["O", 0.8653, 0.1444, 0.7694], ["O", 0.5623, 0.4487, 0.3469], ["O", 0.6271, 0.7892, 0.7644], ["O", 0.7611, 0.6774, 0.8572], ["O", 0.2783, 0.2099, 0.7781], ["O", 0.5964, 0.7109, 0.267], ["O", 0.3185, 0.4254, 0.883], ["Ca", 0.8122, 0.7465, 0.2625], ["O", 0.8378, 0.7509, 0.3468], ["Ca", 0.5522, 0.3735, 0.7718], ["Ca", 0.83, 0.5425, 0.3482], ["O", 0.4288, 0.689, 0.8601], ["O", 0.8219, 0.3146, 0.8535], ["Ca", 0.5768, 0.1492, 0.3507], ["O", 0.3804, 0.8114, 0.2645], ["Ca", 0.0872, 0.8812, 0.345], ["O", 0.583, 0.6254, 0.6038], ["O", 0.328, 0.056, 0.513], ["Ca", 0.3428, 0.582, 0.4356], ["Ca", 0.0669, 0.2482, 0.2598], ["Ca", 0.3232, 0.3001, 0.5159], ["Ca", 0.3525, 0.5957, 0.2612], ["O", 0.0969, 0.7172, 0.5147], ["O", 0.3215, 0.048, 0.6857], ["O", 0.8, 0.5175, 0.2658], ["O", 0.9381, 0.9853, 0.2471], ["Ca", 0.1187, 0.5015, 0.6862], ["Ca", 0.3206, 0.0287, 0.7738], ["O", 0.0736, 0.9496, 0.429], ["Ca", 0.8534, 0.1218, 0.6859], ["O", 0.8237, 0.7389, 0.6876], ["Ca", 0.0869, 0.4532, 0.3475], ["O", 0.1325, 0.4947, 0.7702], ["Ca", 0.3546, 0.8389, 0.683], ["O", 0.0637, 0.1169, 0.6879], ["Ca", 0.073, 0.1614, 0.4294], ["O", 0.8657, 0.3426, 0.6861], ["Ca", 0.6656, 0.8256, 0.8492], ["O", 0.0563, 0.8791, 0.7758], ["O", 0.841, 0.5412, 0.7734], ["O", 0.8333, 0.3169, 0.3481], ["O", 0.4529, 0.501, 0.7824], ["O", 0.6017, 0.0027, 0.6823], ["O", 0.8263, 0.1264, 0.2626], ["O", 0.3433, 0.516, 0.5172], ["Ca", 0.5806, 0.6434, 0.6921], ["O", 0.5809, 0.1982, 0.5998], ["Ca", 0.3264, 0.0556, 0.6002], ["O", 0.1009, 0.1931, 0.8559], ["Ca", 0.6208, 0.9928, 0.7653], ["Ca", 0.2296, 0.3777, 0.8031], ["O", 0.5777, 0.4205, 0.5154], ["O", 0.3228, 0.2821, 0.4288], ["Ca", 0.5757, 0.4077, 0.4291], ["Ca", 0.0614, 0.655, 0.2569], ["O", 0.3422, 0.5659, 0.3484], ["Ca", 0.0802, 0.9532, 0.2043], ["O", 0.1341, 0.8754, 0.2666], ["Ca", 0.5964, 0.9939, 0.5999], ["Ca", 0.1037, 0.6866, 0.5983], ["Ca", 0.348, 0.8589, 0.5138], ["O", 0.5628, 0.1737, 0.7697], ["O", 0.8454, 0.1158, 0.6007], ["O", 0.8431, 0.5484, 0.6015], ["Ca", 0.8432, 0.1125, 0.3468], ["Ca", 0.8559, 0.3383, 0.6018], ["Ca", 0.5692, 0.3947, 0.2667], ["O", 0.3258, 0.365, 0.2609], ["Ca", 0.9885, 0.8522, 0.8638], ["Ca", 0.5924, 0.1801, 0.8545], ["Ca", 0.8376, 0.3243, 0.4321], ["Ca", 0.032, 0.0748, 0.7766], ["O", 0.6159, 0.9919, 0.8518], ["O", 0.8438, 0.3223, 0.5165], ["O", 0.5818, 0.2158, 0.43], ["Ca", 0.393, 0.6609, 0.7691], ["O", 0.344, 0.835, 0.7733], ["O", 0.8296, 0.7521, 0.5166], ["Ca", 0.6102, 0.9178, 0.2656], ["O", 0.2936, 0.142, 0.2132], ["O", 0.5744, 0.2033, 0.2709], ["Ca", 0.6027, 0.917, 0.4338], ["Ca", 0.0731, 0.9045, 0.5144], ["O", 0.0816, 0.6667, 0.3481], ["Ca", 0.3809, 0.8632, 0.8589], ["Ca", 0.807, 0.3138, 0.2623], ["O", 0.6014, 0.9559, 0.3497], ["O", 0.3163, 0.2842, 0.6049], ["Ca", 0.067, 0.8971, 0.6864], ["O", 0.337, 0.006, 0.3507], ["Ca", 0.887, 0.3539, 0.7731], ["Ca", 0.3207, 0.3504, 0.3482], ["Ca", 0.8254, 0.749, 0.6031], ["O", 0.1092, 0.4821, 0.5995], ["O", 0.0688, 0.9271, 0.5995], ["O", 0.3593, 0.6213, 0.6823], ["Ca", 0.5714, 0.4082, 0.6036], ["O", 0.5595, 0.3605, 0.8574], ["O", 0.3456, 0.7814, 0.4351], ["O", 0.8396, 0.0945, 0.4318], ["Ca", 0.8368, 0.7722, 0.431], ["Ca", 0.0687, 0.1364, 0.6015], ["Ca", 0.3586, 0.0092, 0.263], ["O", 0.8803, 0.9494, 0.8361], ["O", 0.5751, 0.4033, 0.6881], ["O", 0.3462, 0.8594, 0.5985], ["Ca", 0.5364, 0.5375, 0.8624], ["Ca", 0.3462, 0.8065, 0.349], ["Ca", 0.8329, 0.54, 0.6884], ["O", 0.0828, 0.2398, 0.345], ["O", 0.598, 0.7044, 0.4348], ["Ca", 0.1, 0.417, 0.5178], ["Ca", 0.8104, 0.5064, 0.8576], ["Ca", 0.8557, 0.1359, 0.8537], ["Ca", 0.0958, 0.6893, 0.7748], ["O", 0.9435, 0.7282, 0.1985], ["Ca", 0.8133, 0.7467, 0.7728], ["H", 0.8745, 0.6454, 0.1836], ["H", 0.3128, 0.2868, 0.2409], ["H", 0.3431, 0.1846, 0.1835], ["H", 0.8804, 0.0293, 0.2501], ["H", 0.0824, 0.65, 0.888], ["H", 0.3659, 0.6024, 0.875], ["H", 0.248, 0.4001, 0.9069], ["H", 0.0828, 0.1836, 0.8911]]}, "structure_after_r2scan": {"lattice_angstrom": [[11.424, 0.0, 0.0], [-5.712, 9.894, 0.0], [0.0, 0.0, 26.896]], "sites_fractional": [["W", 0.2213, 0.6455, 0.0434], ["Se", 0.8898, 0.3124, 0.9816], ["Se", 0.8875, 0.3111, 0.106], ["W", 0.3895, 0.9796, 0.0423], ["Se", 0.0543, 0.6438, 0.9814], ["Se", 0.0554, 0.6455, 0.1061], ["W", 0.221, 0.1453, 0.043], ["Se", 0.8884, 0.8126, 0.9806], ["Se", 0.8868, 0.8126, 0.1044], ["W", 0.3882, 0.4797, 0.0427], ["Se", 0.0554, 0.1469, 0.9808], ["Se", 0.0551, 0.1445, 0.1058], ["W", 0.5562, 0.8126, 0.0423], ["Se", 0.2201, 0.4789, 0.9817], ["Se", 0.223, 0.4801, 0.1059], ["W", 0.5563, 0.3124, 0.0427], ["Se", 0.2203, 0.978, 0.9805], ["Se", 0.2224, 0.9774, 0.1037], ["W", 0.7216, 0.6451, 0.0428], ["Se", 0.3885, 0.312, 0.9811], ["Se", 0.3895, 0.3134, 0.1044], ["W", 0.8888, 0.9801, 0.0426], ["Se", 0.5553, 0.6449, 0.9803], ["Se", 0.5551, 0.6461, 0.1048], ["W", 0.7215, 0.1452, 0.043], ["Se", 0.3878, 0.8118, 0.9807], ["Se", 0.3901, 0.8134, 0.1048], ["W", 0.8889, 0.4788, 0.044], ["Se", 0.5561, 0.1463, 0.9803], ["Se", 0.555, 0.1456, 0.1051], ["W", 0.0537, 0.8101, 0.0431], ["Se", 0.7236, 0.4793, 0.9809], ["Se", 0.7217, 0.4794, 0.1056], ["W", 0.0557, 0.3122, 0.0441], ["Se", 0.723, 0.9799, 0.9803], ["Se", 0.7217, 0.9784, 0.1051], ["O", 0.0831, 0.4608, 0.4356], ["Ca", 0.5796, 0.1977, 0.6865], ["Ca", 0.8276, 0.1128, 0.5169], ["O", 0.086, 0.6974, 0.6879], ["Ca", 0.3459, 0.6028, 0.6002], ["Ca", 0.2948, 0.2359, 0.6893], ["Ca", 0.3182, 0.2331, 0.8628], ["Ca", 0.5707, 0.189, 0.5141], ["Ca", 0.5779, 0.6305, 0.517], ["O", 0.3428, 0.0523, 0.8612], ["Ca", 0.0847, 0.6582, 0.4342], ["O", 0.0902, 0.4597, 0.2624], ["O", 0.0463, 0.6895, 0.8612], ["Ca", 0.3144, 0.0801, 0.4295], ["Ca", 0.8286, 0.5458, 0.5161], ["O", 0.0694, 0.2022, 0.5171], ["Ca", 0.5827, 0.6618, 0.349], ["O", 0.8255, 0.5456, 0.4313], ["O", 0.585, 0.9866, 0.5152], ["O", 0.8615, 0.1544, 0.7735], ["O", 0.5511, 0.4448, 0.347], ["O", 0.648, 0.8248, 0.7767], ["O", 0.7641, 0.7028, 0.8571], ["O", 0.2773, 0.222, 0.7763], ["O", 0.585, 0.7111, 0.2673], ["O", 0.3222, 0.444, 0.8803], ["Ca", 0.8012, 0.7425, 0.2604], ["O", 0.828, 0.7491, 0.3452], ["Ca", 0.5521, 0.3826, 0.7705], ["Ca", 0.8229, 0.5413, 0.3461], ["O", 0.4426, 0.7119, 0.8626], ["O", 0.8144, 0.3365, 0.856], ["Ca", 0.5665, 0.1491, 0.3516], ["O", 0.3521, 0.8006, 0.2647], ["Ca", 0.0757, 0.8776, 0.3467], ["O", 0.5678, 0.6249, 0.6027], ["O", 0.3175, 0.0424, 0.5133], ["Ca", 0.333, 0.5785, 0.4358], ["Ca", 0.055, 0.2423, 0.26], ["Ca", 0.3106, 0.3065, 0.5176], ["Ca", 0.3414, 0.5862, 0.2635], ["O", 0.0851, 0.7108, 0.5151], ["O", 0.3097, 0.0408, 0.6866], ["O", 0.7818, 0.5151, 0.2625], ["O", 0.9169, 0.9748, 0.2347], ["Ca", 0.1165, 0.5097, 0.6871], ["Ca", 0.3205, 0.0409, 0.7745], ["O", 0.0626, 0.9475, 0.4295], ["Ca", 0.8452, 0.1266, 0.6872], ["O", 0.8052, 0.7325, 0.6865], ["Ca", 0.0783, 0.4494, 0.3482], ["O", 0.1147, 0.5017, 0.7706], ["Ca", 0.3499, 0.8478, 0.685], ["O", 0.0529, 0.1172, 0.6892], ["Ca", 0.0614, 0.1597, 0.4306], ["O", 0.8481, 0.3409, 0.6871], ["Ca", 0.6904, 0.8632, 0.8587], ["O", 0.0343, 0.8855, 0.7778], ["O", 0.8089, 0.5355, 0.7726], ["O", 0.823, 0.3171, 0.3472], ["O", 0.4646, 0.525, 0.7754], ["O", 0.5938, 0.006, 0.6855], ["O", 0.8141, 0.1229, 0.2631], ["O", 0.333, 0.5251, 0.5186], ["Ca", 0.5586, 0.6142, 0.6882], ["O", 0.5685, 0.1918, 0.6002], ["Ca", 0.3162, 0.0535, 0.5995], ["O", 0.1017, 0.2328, 0.8518], ["Ca", 0.6271, 0.0151, 0.7703], ["Ca", 0.2333, 0.3996, 0.7968], ["O", 0.5654, 0.4195, 0.5151], ["O", 0.3111, 0.2823, 0.4303], ["Ca", 0.5661, 0.4063, 0.4294], ["Ca", 0.0931, 0.671, 0.2592], ["O", 0.3328, 0.5606, 0.349], ["Ca", 0.0678, 0.9384, 0.202], ["O", 0.1212, 0.8785, 0.2683], ["Ca", 0.5923, 0.9943, 0.6015], ["Ca", 0.0881, 0.6886, 0.5991], ["Ca", 0.3395, 0.8514, 0.5141], ["O", 0.5585, 0.1831, 0.7714], ["O", 0.8374, 0.1178, 0.6022], ["O", 0.8321, 0.5473, 0.6014], ["Ca", 0.831, 0.1121, 0.3472], ["Ca", 0.8478, 0.3406, 0.6022], ["Ca", 0.5539, 0.3909, 0.2675], ["O", 0.3165, 0.3595, 0.2609], ["Ca", 0.9917, 0.8591, 0.8632], ["Ca", 0.5863, 0.1981, 0.8567], ["Ca", 0.8281, 0.3234, 0.4322], ["Ca", 0.0286, 0.0895, 0.7763], ["O", 0.6187, 0.0166, 0.8578], ["O", 0.8339, 0.323, 0.517], ["O", 0.5715, 0.2141, 0.4305], ["Ca", 0.4218, 0.6967, 0.7699], ["O", 0.338, 0.8446, 0.7769], ["O", 0.8194, 0.7487, 0.5162], ["Ca", 0.5954, 0.9151, 0.2664], ["O", 0.2762, 0.1314, 0.2114], ["O", 0.5613, 0.1994, 0.271], ["Ca", 0.5943, 0.915, 0.4348], ["Ca", 0.0632, 0.8989, 0.5144], ["O", 0.0776, 0.6667, 0.3477], ["Ca", 0.3858, 0.8809, 0.8612], ["Ca", 0.7939, 0.3111, 0.2623], ["O", 0.5878, 0.953, 0.3496], ["O", 0.3032, 0.2511, 0.6025], ["Ca", 0.0538, 0.8971, 0.6873], ["O", 0.3274, 0.0057, 0.3519], ["Ca", 0.875, 0.3628, 0.7732], ["Ca", 0.3096, 0.346, 0.3493], ["Ca", 0.8118, 0.7443, 0.6023], ["O", 0.0999, 0.4908, 0.6011], ["O", 0.0577, 0.9175, 0.6003], ["O", 0.357, 0.6352, 0.6856], ["Ca", 0.5533, 0.3996, 0.6013], ["O", 0.5526, 0.3782, 0.8572], ["O", 0.337, 0.7784, 0.4354], ["O", 0.8281, 0.0963, 0.432], ["Ca", 0.8263, 0.7671, 0.4308], ["Ca", 0.0583, 0.1306, 0.6015], ["Ca", 0.3455, 0.011, 0.2657], ["O", 0.9133, 0.9989, 0.8672], ["O", 0.5525, 0.3982, 0.6859], ["O", 0.3419, 0.8285, 0.5991], ["Ca", 0.5364, 0.5615, 0.8563], ["Ca", 0.3391, 0.8066, 0.3512], ["Ca", 0.8286, 0.5436, 0.6874], ["O", 0.0705, 0.2341, 0.3447], ["O", 0.5883, 0.701, 0.4343], ["Ca", 0.0902, 0.4208, 0.5192], ["Ca", 0.7994, 0.5218, 0.8572], ["Ca", 0.8668, 0.1764, 0.8593], ["Ca", 0.0973, 0.698, 0.7753], ["O", 0.9394, 0.7081, 0.1952], ["Ca", 0.7948, 0.7408, 0.7704], ["H", 0.8744, 0.6165, 0.2069], ["H", 0.2993, 0.2804, 0.2407], ["H", 0.3368, 0.1803, 0.1846], ["H", 0.8637, 0.0208, 0.2421], ["H", 0.0674, 0.6268, 0.8771], ["H", 0.3757, 0.6261, 0.8772], ["H", 0.2284, 0.3876, 0.8894], ["H", 0.0345, 0.1319, 0.8636]]}, "definitions": "The barrier for holes is the channel's valence edge less the insulator's, and that for electrons is the insulator's conduction edge less the channel's. By our own rule, the glass's valence edge passes over one filled level for every 20 anions, which in oxides usually puts it 0.2 to 0.7 eV under the highest, and with nitrogen can put it further. Its conduction edge passes over up to as many empty levels that are spread over fewer than ten atoms.", "notes_on_the_results": {"caveats": ["Half or more of this design's stacks partly crystallised, so its mean barriers aren't those of a wholly amorphous insulator."]}, "run_times": ["r²SCAN and HSE06 on the channel in our DFT code, 2 runs (3 to 12 atoms): 24 to 45 s each on 16 vCPUs (AMD EPYC, Intel Xeon).", "melt, quench and vibrations of the glass with PET-MAD, 6 runs (112 atoms): 1,870 to 2,284 s each on 4 vCPUs (AMD EPYC).", "r²SCAN relaxation of the glass in our DFT code, 6 runs (112 atoms): 133 to 741 s each on 16 vCPUs (AMD EPYC).", "levels of the glass in our DFT code, once with HSE06 and twice with dielectric-dependent PBE0, 6 runs (112 atoms): 326 to 710 s each on 16 vCPUs (AMD EPYC, Intel Xeon).", "melt and quench of the film with PET-MAD, 16 runs (144 atoms): 1,936 to 2,620 s each on 4 vCPUs (AMD EPYC).", "relaxation of the sheet on the film with PET-MAD and D3, 16 runs (180 atoms): 167 to 619 s each on 4 vCPUs (AMD EPYC, Intel Xeon).", "r²SCAN+rVV10 relaxation of the stack in our DFT code, 16 runs (180 atoms): 101 to 288 s each on 16 vCPUs (AMD EPYC, Intel Xeon)."]}